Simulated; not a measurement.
{"formula": "PdTeI2", "space_group": "P-1", "property": "effective masses", "method": {"name": "r²SCAN+rVV10 without spin–orbit coupling or phonons, as the bare bands' conductivity masses, averaged over each edge's carriers at 300 K", "program": "The DFT code and BoltzTraP2 26.3.1"}, "notes": ["A carrier's mass is the harmonic mean over directions.", "The distance to the next band is the least at one k-point, among the states within 0.1 eV of the edge.", "Spin–orbit coupling on its heavy atoms can change the masses markedly.", "Coordinates of k are in the reciprocal axes of the conventional cell."], "caution": "Some of these results are doubtful; see the notes after them.", "structure": {"cell": {"a": 4.151, "b": 7.009, "c": 9.319, "alpha": 68, "beta": 84.76, "gamma": 86.71}, "sites": [["Pd", "2i", 0.2443, 0.2552, 0.4865], ["Te", "2i", 0.309, 0.9912, 0.3498], ["I", "2i", 0.1869, 0.4607, 0.6883], ["I", "2i", 0.2764, 0.7934, 0.9214]], "relaxed_in": "r²SCAN+rVV10", "starting_structure": "a calculated one from the Materials Project"}, "values": {"electron_mass_mₑ": 0.42, "electron_masses_by_direction_mₑ": {"at 9° from [11−1]": 0.28, "at 18° from b": 0.41, "at 31° from a": 0.88}, "electron_mass_within_layers_mₑ": 0.46, "electron_density_of_states_mass_mₑ": 0.65, "effective_density_of_conduction_states_at_300_K_per_cm3": 1.3e+19, "conduction_bottom_at": "near k = (−0.43, 0.02, 0.1)", "distance_to_the_next_conduction_band_eV": 0.15, "hole_mass_mₑ": 0.86, "hole_masses_by_direction_mₑ": {"at 22° from the normal to the bc plane": 0.48, "at 23° from the normal to the ac plane": 1.2, "at 14° from c": 1.8}, "hole_mass_within_layers_mₑ": 0.74, "hole_density_of_states_mass_mₑ": 1.2, "effective_density_of_valence_states_at_300_K_per_cm3": 3.2e+19, "valence_top_at": "Γ", "distance_to_the_next_valence_band_eV": 0.08}, "ground_state": {"method": "r²SCAN+rVV10", "program": "dft", "energy_above_hull_meV_per_atom": 6, "magnetic_order": "none"}, "notes_on_the_results": {"notes": ["The gap of these bands, 0.23 eV, is well under HSE06's with spin–orbit coupling, 0.49, so a light band's mass is probably too light.", "The remaining notes are on the crystal's structure and ground state.", "In r²SCAN+rVV10, a gap as narrow as this crystal's is often half the real one, or less."], "on_the_method": {"known_error": "These bands' gap is far from HSE06's, which our tests don't cover, and a light band's mass can then be off by a factor of two or more."}}, "run_times": {"this_property": ["r²SCAN+rVV10 single point with band energies, 5 runs (8 atoms, 96 k-points): from 15 s (bands at 109 k-points) to 21 s (bands at 257 k-points) on 16 vCPUs (AMD EPYC), summing to 88 s.", "r²SCAN+rVV10 single point with band energies (8 atoms, 96 k-points, bands at 2 k-points): 16 s on 4 vCPUs (AMD EPYC).", "BoltzTraP2, band interpolation and Boltzmann transport (8 atoms, 4 bands, 618 irreducible k-points): 9 s on 4 vCPUs (AMD EPYC).", "Together these used 25 vCPU-minutes."]}}